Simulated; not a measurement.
{"formula": "LaCO", "space_group": "C2/m", "property": "electric field gradients and quadrupole couplings", "method": {"name": "r²SCAN", "program": "dft", "known_error": "In our tests on 74 crystals, 83 quadrupole couplings of various elements lay typically 10% from the measured ones, and within 25% four times in five, though small ones can be far off."}, "notes": ["The gradients are for atoms at rest. Vzz is the tensor's principal value of largest size. A coupling is the size of eQVzz/h, for the isotope's tabulated quadrupole moment Q (Stone, IAEA, INDC(NDS)-0833, 2021).", "The remaining notes are on the crystal's structure and ground state.", "The gap in r²SCAN is typically 20 to 30% too narrow, by our tests."], "structure": {"cell": {"a": 7.087, "b": 4.003, "c": 7.351, "beta": 95.47}, "sites": [["La", "4i", 0.184, 0, 0.2077], ["C", "4i", 0.4594, 0, 0.5718], ["O", "4i", 0.1524, 0, 0.8794]], "relaxed_in": "r²SCAN", "starting_structure": "a calculated one from the Materials Project"}, "values": {"sites": {"La": {"Vzz_1e21_V_per_m2": 4.38, "asymmetry": 0.17, "Vzz_axis": "along c (towards a neighbouring O)", "isotope": "139La", "quadrupole_coupling_size_MHz": 21.8, "highest_NQR_line_MHz": 4.66}, "C": {"Vzz_1e21_V_per_m2": -6.56, "asymmetry": 0.01}, "O": {"Vzz_1e21_V_per_m2": -0.69, "asymmetry": 0.29, "isotope": "17O", "quadrupole_coupling_size_MHz": 0.424, "highest_NQR_line_MHz": 0.125}}}, "ground_state": {"method": "r²SCAN", "program": "dft", "energy_above_hull_meV_per_atom": 34, "magnetic_order": "none"}, "run_times": {"this_property": ["r²SCAN single point with electric field gradients (6 atoms, 405 k-points): 7 s on 4 vCPUs (AMD EPYC)."]}}